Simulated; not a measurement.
{"formula": "YBiMg2O6", "space_group": "R3", "property": "spin–orbit splittings at the band edges", "method": {"name": "r²SCAN with spin–orbit coupling", "program": "dft", "known_error": "In our tests on 11 semiconductors with no atom heavier than tellurium, r²SCAN's split-off energies were typically 5% under the measured ones (in Carrier and Wei, arXiv:cond-mat/0403409), while its gaps are usually too narrow, and its spin splittings have had only one test against measurement (Sakano et al., arXiv:1205.3005)."}, "notes": ["The bands, and so the gap, were made self-consistent with spin–orbit coupling, with no atom moved.", "Coordinates of k are in the reciprocal axes of the conventional cell.", "The remaining notes are on the crystal's structure and ground state.", "The gap in r²SCAN is typically 20 to 30% too narrow, by our tests."], "structure": {"cell": {"a": 5.406, "c": 14.452}, "sites": [["Y", "3a", 0, 0, 0], ["Bi", "3a", 0, 0, 0.4885], ["Mg", "3a", 0, 0, 0.2814], ["Mg", "3a", 0, 0, 0.7844], ["O", "9b", 0.0056, 0.3105, 0.884], ["O", "9b", 0.028, 0.635, 0.0545]], "relaxed_in": "r²SCAN", "starting_structure": "a calculated one from the Alexandria database"}, "values": {"r²SCAN_gap_without_the_coupling_eV": 2.36, "r²SCAN_gap_with_the_coupling_eV": 2.38, "valence_top_at": "near k = (0.39, 0.18, 0.58)", "conduction_bottom_at": "Γ", "valence_spin_splitting_meV": 14, "conduction_spin_splitting_meV": 0, "conduction_spin_splitting_coefficient_α_eV_Å": "under 0.05"}, "ground_state": {"method": "r²SCAN", "program": "dft", "energy_above_hull_meV_per_atom": 25, "magnetic_order": "none"}, "notes_on_the_results": {"notes": ["Without the coupling, neither edge is a threefold level that lies clear of the other bands, so no split-off energy is given.", "Spins at the valence edge: the band's two branches lie 14 meV apart. The edge is a valley away from the k-points at which time reversal makes them meet, so it has no linear coefficient. Of such points the band comes nearest to the edge at the zone-boundary point k = (0.5, 0, 0.5), 22 meV lower, near which its branches part by 2αk, with α of 0.07 eV Å roughly along [1 3 1] and next to nothing across it.", "Spins at the conduction edge: the band's two branches lie within 1 meV of each other. Near Γ they have no splitting that is linear in k, or one with a coefficient under 0.05 eV Å. The fit gives about 0.027, which is too small to be resolved here."]}, "run_times": {"this_property": ["r²SCAN+SOC single point with band energies (10 atoms, 98 k-points, with a search for the band edges over many further k-points): 14 s on 16 vCPUs (AMD EPYC)."]}}